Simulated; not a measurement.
{"formula": "VSi2", "space_group": "P6_422", "property": "relaxed structure and ground state", "method": {"name": "r²SCAN", "program": "VASP 6.6.1", "in_general": "The crystal is relaxed with density functional theory in VASP, a plane-wave PAW code, using r²SCAN, a meta-GGA functional, with spin. DFT starts from a learned potential's guess (PET-MAD or PET-OMat) where that lies near the starting structure, and from the starting structure too where the guess goes far. A few collinear magnetic orders are tried wherever a moment survives, and the relaxation keeps the starting symmetry unless such an order lowers it. All this is at 0 K, for perfectly ordered crystals, without zero-point energy, spin–orbit coupling, a Hubbard U or long-range dispersion forces. VASP gives the energies, forces and stresses, and our own optimiser moves the atoms and the cell, with the stress corrected for the finite cutoff.", "caveats": ["In our tests r²SCAN made most magnetic metals' net moments too large, a few by over half. A weak moment can be several times too large, and even a large one may not be real."]}, "notes": ["In our tests r²SCAN made most magnetic metals' net moments too large, a few by over half. A weak moment can be several times too large, and even a large one may not be real."], "caution": "Some of these results are doubtful; see the notes after them.", "values": {"volume_Å3_per_atom": 12.5, "density_g_per_cm3": 4.74, "formation_energy_eV_per_atom": -0.458, "cohesive_energy_eV_per_atom": 5.12, "band_gap_eV": 0.0, "magnetic_order": "ferromagnetic", "net_spin_moment_μB_per_formula_unit": 0.24, "largest_atomic_spin_moment_μB": 0.22}, "structure": {"cell": {"a": 4.53, "c": 6.331}, "sites": [["V", "3c", 0.5, 0, 0], ["Si", "6i", 0.1628, 0.3256, 0]], "relaxed_in": "r²SCAN", "starting_structure": "a measured one from the Crystallography Open Database", "before_relaxation": {"space_group": "P6_422", "cell": {"a": 4.573, "c": 6.374}, "sites": [["V", "3c", 0.5, 0, 0], ["Si", "6i", 0.1626, 0.3252, 0]]}}, "measured": ["Measured at an unlisted temperature: a = 4.573 Å and c = 6.374 Å (Materials Research Society Symposia Proceedings 646 N4.3.1, 2001; COD 1532198). The relaxed volume is 2.5% smaller. In the measured cell, the relaxed fractional coordinates put every atom within 0.01 Å of its measured place."], "notes_on_the_results": {"notes": ["Relaxed VSi₂: space group P6_422, 9 atoms in the primitive cell, 12.50 Å³ per atom, 4.74 g/cm³", "Neighbours: V has 10 Si (4 at 2.49, 4 at 2.60 and 2 at 2.65 Å) and 4 V at 3.10 Å. Si has 5 Si (2 at 2.47, 1 at 2.55 and 2 at 2.65 Å) and 5 V (2 at 2.49, 2 at 2.60 and 1 at 2.65 Å).", "Formation energy: −0.458 eV per atom, from bcc V (space group Im-3m) and Si (space group Fd-3m).", "Cohesive energy: 5.12 eV per atom, from free atoms. The elements' own are V 4.65, Si 4.67. These all leave out spin–orbit coupling, which usually lowers a free atom's energy more than a bound one's, and so would probably lower the crystal's cohesive energy by up to about 0.03 eV per atom.", "Magnetism: undecided, since the lowest states are too close to rank with confidence. The results here are for one of them, which is ferromagnetic, with a net moment of 0.24 μB per formula unit (μ₀M = 0.074 T). The moments within atomic spheres, whose radii are about 0.4 of each atom's shortest bond and so grow with it, are V 0.22 μB. DFT often gives a metal weak moments that the real one lacks, so these may not be real.", "This is the lowest state found from seven collinear starts. On the structure relaxed from parallel spins, rougher runs with fewer k-points give the states these energies in meV per V: parallel, 0; no moments, +0.2. With each relaxed and with the full k-points, the best other state lies 2.8 meV per V higher.", "Band gap (r²SCAN): none, so it is a metal. The density of states at the Fermi level, averaged over about 0.1 eV, is 0.49 per eV per atom. Its spin polarisation is 22%, in favour of the majority spin."]}, "run_times": {"this_calculation": ["VASP, r²SCAN single point, 15 runs: from 44 s (9 atoms, 245 k-points, light settings) to 6.4 min (9 atoms, 567 k-points, spin-polarised) on 4 vCPUs, summing to 43 min.", "VASP, r²SCAN single point, 3 runs (18 atoms, spin-polarised, light settings): from 4.3 min (120 k-points) to 9.1 min (147 k-points) on 16 vCPUs, summing to 19 min.", "The learned potential PET-OMat, finite-difference Hessian to precondition DFT's relaxation, 4 runs (9 atoms): 7 to 12 s each on 4 vCPUs (AMD EPYC), summing to 40 s.", "VASP, r²SCAN relaxation, 4 runs (9 atoms): from 1.9 min (567 k-points, 2 steps) to 4.8 min (567 k-points, spin-polarised, 2 steps) on 16 vCPUs, summing to 13 min.", "VASP, r²SCAN single point with band energies (9 atoms, 567 k-points, bands at 109 k-points, spin-polarised): 2.8 min on 16 vCPUs (Intel Xeon).", "Together these used 12 vCPU-hours."]}}